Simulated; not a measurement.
{"formula": "Y4Ag3Sn", "space_group": "I4/mmm", "property": "electric field gradients and quadrupole couplings", "method": {"name": "r²SCAN", "program": "dft", "known_error": "In our tests on 74 crystals, 83 quadrupole couplings of various elements lay typically 10% from the measured ones, and within 25% four times in five, though small ones can be far off."}, "notes": ["The gradients are for atoms at rest. Vzz is the tensor's principal value of largest size. A site's number counts its element's sites in the structure's order.", "Spin–orbit coupling is left out, which can move the gradients at and beside Sn. In our tests it moved some heavy elements' by next to nothing, and Bi's in Bi₂Se₃ by over half."], "caution": "Some of these results are doubtful; see the notes after them.", "values": {"sites": {"Y": {"Vzz_1e21_V_per_m2": -0.68, "asymmetry": 0.43}, "Ag1": {"Vzz_1e21_V_per_m2": -5.93, "asymmetry": 0.0, "Vzz_axis": "along c"}, "Ag2": {"Vzz_1e21_V_per_m2": 2.93, "asymmetry": 0.0, "Vzz_axis": "along c"}, "Sn": {"Vzz_1e21_V_per_m2": -2.18, "asymmetry": 0.0}}}, "structure": {"cell": {"a": 5.161, "c": 14.801}, "sites": [["Y", "8g", 0, 0.5, 0.1291], ["Ag", "2a", 0, 0, 0], ["Ag", "4e", 0, 0, 0.2443], ["Sn", "2b", 0, 0, 0.5]], "relaxed_in": "r²SCAN", "starting_structure": "a calculated one from the Alexandria database"}, "ground_state": {"method": "r²SCAN", "program": "dft", "energy_above_hull_meV_per_atom": 47, "magnetic_order": "none"}, "notes_on_the_results": {"notes": ["By Löwdin's projections, Ag1's d orbitals hold 9.78 electrons, and dxy + dx²−y² − (dxz + dyz)/2 − dz² is +0.01, with z along the axis of Vzz; Ag2's d orbitals hold 9.73 electrons, and dxy + dx²−y² − (dxz + dyz)/2 − dz² is −0.01, with z along the axis of Vzz. These counts move charge from anions to cations, so they compare only between sites with like neighbours, and to about 0.03 electron. A positive imbalance makes Vzz more positive, but uneven p orbitals, which aren't counted, often outweigh it.", "At Y and Sn, a coarser mesh of k-points may change the gradient by up to a quarter, or by 0.04 × 10²¹ V/m² where it is small."]}, "run_times": {"this_property": ["r²SCAN single point with electric field gradients (8 atoms, 2,048 k-points): 12 s on 16 vCPUs (AMD EPYC).", "r²SCAN single point with electric field gradients (8 atoms, 972 k-points): 16 s on 4 vCPUs (AMD EPYC).", "r²SCAN single point (8 atoms, 512 k-points): 24 s on 4 vCPUs (AMD EPYC).", "Together these used 5.9 vCPU-minutes."]}}